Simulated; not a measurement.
{"formula": "TmN", "space_group": "Fm-3m", "property": "effective masses", "method": {"name": "r²SCAN without spin–orbit coupling or phonons, as the bare bands' conductivity masses, averaged over each edge's carriers at 300 K", "program": "Our DFT code and BoltzTraP2 26.3.1"}, "notes": ["The distance to the next band is the least at one k-point, among the states within 0.1 eV of the edge.", "Real 4f levels, which are left out, can lie within the gap, and then take the place of a band edge.", "The remaining notes are on the crystal's structure and ground state.", "Tm is calculated as trivalent, with its 4f electrons held in the core, so their moment and levels are left out. Its PAW file is pslibrary's, regenerated with an added f projector that was set by agreement with VASP."], "caution": "Some of these results are doubtful; see the notes after them.", "values": {"electron_mass_mₑ": 0.2, "electron_density_of_states_mass_mₑ": 0.59, "effective_density_of_conduction_states_at_300_K_per_cm3": 1.2e+19, "conduction_bottom_at": "X", "distance_to_the_next_conduction_band_eV": "over 5", "hole_mass_mₑ": 0.48, "hole_density_of_states_mass_mₑ": 1.2, "effective_density_of_valence_states_at_300_K_per_cm3": 3.2e+19, "valence_top_at": "Γ", "distance_to_the_next_valence_band_eV": 0.0}, "structure": {"cell": {"a": 4.783}, "sites": [["Tm", "4a", 0, 0, 0], ["N", "4b", 0.5, 0.5, 0.5]], "relaxed_in": "r²SCAN", "starting_structure": "a measured one from the Crystallography Open Database"}, "ground_state": {"method": "r²SCAN", "program": "our DFT code", "energy_above_hull_meV_per_atom": 0, "magnetic_order_without_4f_moments": "none"}, "notes_on_the_results": {"notes": ["Electrons, whose edge lies at X: 0.20 mₑ in all directions. Their density-of-states mass, with all bands and valleys, is 0.59 mₑ. At the edge's own wavevector, the next band lies 7.69 eV higher. Among the states within 0.1 eV of the edge, that vertical distance falls to about 7.45 eV.", "Three bands meet at the valence top.", "The gap of these bands, 0.51 eV, is well under HSE06's, 1.00, so a light band's mass is probably too light.", "The remaining notes are on the crystal's structure and ground state.", "At its size, the gap in r²SCAN is typically 20 to 40% too narrow, by our tests, and can be under half the real one."], "on_the_method": {"known_error": "These bands' gap is far from HSE06's, which our tests don't cover, and a light band's mass can then be off by a factor of two or more."}}, "run_times": {"this_property": ["Our DFT code, r²SCAN single point with band energies, 6 runs (2 atoms, 9×9×9 k-mesh): from 4 s (bands at 99 k-points) to 6 s (bands at 320 k-points) on 4 vCPUs (AMD EPYC), summing to 29 s.", "BoltzTraP2, band interpolation and Boltzmann transport (2 atoms, 4 bands, 476 irreducible k-points): 55 s on 4 vCPUs (Intel Xeon).", "Together these used 5.6 vCPU-minutes."]}}